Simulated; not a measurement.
{"formula": "BaTiTe3", "space_group": "P6_3/mmc", "property": "electric field gradients and quadrupole couplings", "method": {"name": "r²SCAN+rVV10", "program": "dft", "known_error": "In our tests on 74 crystals, 83 quadrupole couplings of various elements lay typically 10% from the measured ones, and within 25% four times in five, though small ones can be far off."}, "notes": ["The gradients are for atoms at rest. Vzz is the tensor's principal value of largest size. A coupling is the size of eQVzz/h, for the isotope's tabulated quadrupole moment Q (Stone, IAEA, INDC(NDS)-0833, 2021).", "Spin–orbit coupling is left out, which can move the gradients at and beside Te. In our tests it moved some heavy elements' by next to nothing, and Bi's in Bi₂Se₃ by over half."], "caution": "Some of these results are doubtful; see the notes after them.", "values": {"sites": {"Ba": {"Vzz_1e21_V_per_m2": 2.22, "asymmetry": 0.0, "isotope": "137Ba", "quadrupole_coupling_size_MHz": 12.7, "highest_NQR_line_MHz": 6.33}, "Ti": {"Vzz_1e21_V_per_m2": -2.86, "asymmetry": 0.0, "Vzz_axis": "along c", "isotope": "49Ti", "quadrupole_coupling_size_MHz": 17.1, "highest_NQR_line_MHz": 3.66}, "Te": {"Vzz_1e21_V_per_m2": -7.84, "asymmetry": 0.18}}}, "structure": {"cell": {"a": 7.621, "c": 6.327}, "sites": [["Ba", "2c", "1/3", "2/3", 0.25], ["Ti", "2a", 0, 0, 0], ["Te", "6h", 0.828, 0.656, 0.25]], "relaxed_in": "r²SCAN+rVV10", "starting_structure": "a guess, made by putting other elements into another crystal's structure, and relaxing or resizing it with learned potentials"}, "ground_state": {"method": "r²SCAN+rVV10", "program": "dft", "energy_above_hull_meV_per_atom": 66, "magnetic_order": "none"}, "notes_on_the_results": {"notes": ["At Ba and Te, a coarser mesh of k-points may change the gradient by up to a quarter, or by 0.04 × 10²¹ V/m² where it is small."]}, "run_times": {"this_property": ["r²SCAN+rVV10 single point with electric field gradients, 2 runs (10 atoms): 14 s (810 k-points) and 26 s (1,573 k-points) on 16 vCPUs (AMD EPYC)."]}}